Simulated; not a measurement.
{"formula": "Ni(VO)2(PO4)2", "space_group": "P2_1/c", "property": "lattice thermal conductivity", "of": {"temperature_K": 300}, "method": {"name": "the phonons' Boltzmann equation with three-phonon, four-phonon and isotope scattering but none by spins, and wave-like tunnelling between branches, on forces from r²SCAN+U", "program": "The DFT code, phono3py 4.13 and FourPhonon 1.3, with our own scripts for the force constants", "known_error": "In our test of r²SCAN near 300 K on 44 crystals that are bonded in three dimensions, it lay typically 13% above single crystals' measured values and 50% above polycrystals', and one in ten was off by a factor of 2. None of those was a metal or a magnet, or held hydrogen."}, "notes": ["The crystal is taken as perfectly ordered, and any mixing of its elements on one kind of site, as in a solid solution, would usually lower the conductivity, and greatly if their masses differ widely.", "The conductivity is a mean over directions, for the perfect lattice as it is at 0 K, whether or not that survives to this temperature.", "The force constants were fitted to the forces in 36 randomly displaced supercells, with Born charges found by perturbation theory with PBEsol+U, on the crystal as relaxed in that, with a U of 6.2 eV on Ni and 2.4 eV on V.", "The forces are those of the antiferromagnetic state that was calculated, at 0 K. Heat that the spins carry is left out, and so is their scattering of phonons. That scattering would lower the lattice's part, above all where the spins are disordered. In our test at 300 K, MnF₂, MnO and MnTe, and NiO and Fe₂O₃ with a U, came out at 0.7 to 1.4 times their measured conductivities, but Cr₂O₃ at 3.4 times.", "The strongest bonds set the cubic forces' share, which says little of a loosely held atom.", "The carriers' medians are weighted by the heat that each mode carries, and that of the free path needn't be the product of the other two. These medians follow whichever modes still carry the heat, so more scattering can raise them.", "Branches are counted from the lowest at each wavevector.", "The phonons' mesh has 245 wavevectors, and a listed mode's share of the heat is that of all its equivalent wavevectors together. The modes nearest Γ also stand for the longer waves that the mesh misses, so their shares, and those of the lowest frequencies, depend on the mesh.", "Tunnelling between branches is in the conductivity, and is left out of the shares of the heat and of the medians.", "The grains' walls are taken to scatter every phonon. The values by axis within one grain have the bulk crystal's tunnelling.", "An element's sites are numbered in the order in which the structure lists them.", "The heat capacity and the diffusivity too are the vibrations' alone.", "Wavevectors q are in the reciprocal axes of the conventional cell.", "The remaining notes are on the crystal's structure and ground state.", "In our tests on oxides, the gap in r²SCAN with a U missed measured ones by 0.5 eV on average, and was about as often too wide as too narrow.", "r²SCAN+U can choose the wrong magnetic order, or give one to a crystal that really has none."], "values": {"conductivity_W_per_m_K": 5.3, "conductivity_by_axis_W_per_m_K": {"a": 5.8, "b": 5.7, "c": 4.2}, "principal_conductivities_W_per_m_K": [4.2, 5.7, 6.0], "isotopically_pure_conductivity_W_per_m_K": 5.3, "conductivity_in_100_nm_grains_W_per_m_K": 3.7, "conductivity_by_axis_within_one_100_nm_grain_W_per_m_K": {"a": 3.9, "b": 3.9, "c": 3.2}, "frequency_below_which_heat_is_carried_in_100_nm_grains_cm-1": {"50%": 84, "90%": 313}, "percent_of_heat_by_the_lowest_three_branches_in_100_nm_grains": 58, "lattice_thermal_diffusivity_mm2_per_s": 2.2, "isochoric_heat_capacity_MJ_per_m3_K": 2.44, "heat_carriers": {"median_free_path_nm": 37, "median_speed_km_per_s": 3.6, "median_lifetime_ps": 8.6, "percent_of_heat_capacity_that_carries_half_the_heat": 0.55}, "frequency_below_which_heat_is_carried_cm-1": {"50%": 67, "90%": 242}, "percent_of_heat_by_frequency_cm-1": {"0 to 50": 33, "50 to 100": 37, "100 to 150": 10, "150 to 200": 7, "200 to 250": 4, "250 to 300": 2, "300 to 350": 2, "350 to 400": 2, "over 400": 4}, "percent_of_heat_by_branch": {"1": 26, "2": 29, "3": 16, "4": 2, "5": 2, "6": 1, "7 to 90": 23}, "modes_that_carry_the_most_heat": [{"branch": 1, "at": "q = (1/7, 0, 0)", "equivalent_wavevectors": 2, "frequency_cm-1": 26, "speed_km_per_s": 3.5, "lifetime_ps": 95, "percent_of_heat": 4.3}, {"branch": 2, "at": "q = (0, 1/7, 0)", "equivalent_wavevectors": 2, "frequency_cm-1": 30, "speed_km_per_s": 4.5, "lifetime_ps": 60, "percent_of_heat": 3.7}, {"branch": 2, "at": "q = (1/7, 0, 0)", "equivalent_wavevectors": 2, "frequency_cm-1": 34, "speed_km_per_s": 4.4, "lifetime_ps": 48, "percent_of_heat": 3.4}, {"branch": 3, "at": "q = (1/7, 0, 0)", "equivalent_wavevectors": 2, "frequency_cm-1": 63, "speed_km_per_s": 7.5, "lifetime_ps": 15, "percent_of_heat": 3.2}, {"branch": 2, "at": "q = (1/7, 1/7, 0)", "equivalent_wavevectors": 4, "frequency_cm-1": 43, "speed_km_per_s": 4.1, "lifetime_ps": 30, "percent_of_heat": 3.1}, {"branch": 3, "at": "q = (0, 1/7, 0)", "equivalent_wavevectors": 2, "frequency_cm-1": 42, "speed_km_per_s": 6.2, "lifetime_ps": 24, "percent_of_heat": 2.8}, {"branch": 3, "at": "q = (1/7, 1/7, 0)", "equivalent_wavevectors": 4, "frequency_cm-1": 76, "speed_km_per_s": 6.6, "lifetime_ps": 9.9, "percent_of_heat": 2.7}, {"branch": 2, "at": "q = (1/7, 1/7, −1/5)", "equivalent_wavevectors": 4, "frequency_cm-1": 45, "speed_km_per_s": 3.9, "lifetime_ps": 25, "percent_of_heat": 2.6}], "heat_capacity_weighted_anharmonic_linewidth_percent_of_frequency": 1.7, "cubic_forces_at_classical_thermal_displacements_percent_of_harmonic": 13, "four_phonon_percent_of_heat_carrying_phonons_scattering": 12, "tunnelling_percent_of_conductivity": 11}, "structure": {"cell": {"a": 7.278, "b": 7.261, "c": 7.362, "beta": 120.01}, "sites": [["Ni", "2a", 0, 0, 0], ["V", "4e", 0.2596, 0.2226, 0.4589], ["P", "4e", 0.252, 0.6244, 0.2502], ["O", "4e", 0.0552, 0.7478, 0.6469], ["O", "4e", 0.2247, 0.0018, 0.9056], ["O", "4e", 0.231, 0.1576, 0.2307], ["O", "4e", 0.2651, 0.5081, 0.0861], ["O", "4e", 0.4429, 0.7493, 0.8626]], "relaxed_in": "r²SCAN+U (U = 2.4 eV on Ni and 1 eV on V)", "starting_structure": "a calculated one from the Materials Project"}, "ground_state": {"method": "r²SCAN+U", "program": "dft", "energy_above_hull_meV_per_atom": 0, "magnetic_order": "antiferromagnetic"}, "notes_on_the_results": {"notes": ["The direction of the lowest principal value lies 9° from c.", "The conductivity would be 15% higher without four-phonon scattering, and unchanged in the relaxation-time approximation.", "Our own correction for the longest sound waves, which phono3py's mesh samples poorly, gives 15% of the conductivity.", "Tunnelling isn't calculated again for the mean values without four-phonon scattering, with one isotope of each element and in grains, but is held at 0.57 W/(m K).", "By the fitted force constants, the lowest optical mode at Γ is 98 cm⁻¹, with 91% of its kinetic energy on O (44% on O4 and 18% on O1); and the lowest mode of the waves that double the cell, at q = (1/2, 0, 0), is 74 cm⁻¹, moving the atoms mostly along c, with 39% of its kinetic energy on O (11% on O2 and 11% on O4), 25% on V, 22% on Ni and 14% on P.", "A separate calculation of its harmonic spectrum, by frozen waves, found no imaginary mode at its own wavevectors."]}, "run_times": {"this_property": ["Drawing of randomly displaced supercells: 7 s on 4 vCPUs (AMD EPYC).", "r²SCAN+U single point, 38 runs (spin-polarised): from 2.0 min (180 atoms, 4 k-points) to 14 min (300 atoms, 6 k-points) on 16 vCPUs, summing to 3.6 h.", "r²SCAN+U single point, 2 runs (300 atoms, 8 k-points, spin-polarised): 8.4 to 9.3 min each on 32 vCPUs (AMD EPYC).", "PBEsol+U single point, 3 runs (60 atoms, spin-polarised): from 14 s (18 k-points) to 28 s (60 k-points) on 16 vCPUs (AMD EPYC), summing to 57 s.", "PBEsol+U search for the lowest filling of the orbitals (60 atoms, 4 k-points, spin-polarised, light settings): 2.0 min on 4 vCPUs (AMD EPYC).", "PBEsol+U relaxation (60 atoms, 18 k-points, spin-polarised, 7 steps): 32 s on 16 vCPUs (AMD EPYC).", "PBEsol+U single point with band energies, 3 runs (60 atoms, 60 k-points, spin-polarised): from 77 s (bands at 51 k-points) to 1.9 min (bands at 68 k-points) on 16 vCPUs (AMD EPYC), summing to 4.7 min.", "PBEsol+U DFPT permittivity and Born charges with their ground state (60 atoms, 24 k-points, 32-point k-mesh for the field's response in a reduced basis, spin-polarised): 15 min on 32 vCPUs (AMD EPYC).", "phono3py and FourPhonon, phonon Boltzmann transport with three-phonon scattering and randomly sampled four-phonon processes, after a fit of force constants to given forces (30 atoms, 245 three-phonon q-points): 14 min on 16 vCPUs (AMD EPYC).", "Together these used 81 vCPU-hours."]}}